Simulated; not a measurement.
{"formula": "La2AuAl6Si4", "space_group": "R-3m", "property": "relaxed structure and formation energy", "method": {"name": "r²SCAN", "program": "our DFT code", "known_error": "On alloys and other crystals with few anions or none in our tests, it missed measured formation enthalpies by 0.05 eV per atom and volumes by 1.5% on average. Its competing phases and elements may have used one too. Put on one zero, their energies agreed within 0.13 meV per atom in nine of ten, but about one magnetic run in fifty ended in another state."}, "notes": ["A learned potential took the relaxation's first steps, and DFT finished it. No distortion of lower symmetry was looked for, except any that an order of spins or orbitals brings, so the crystal may be unstable against one.", "The values with spin–orbit coupling rest on a further run, with no atom moved. All the others leave it out. In our tests on six compounds, our DFT code and VASP differed by 0.01 eV per atom on average in the coupling's effect on the formation energy.", "The hull is built from a list of measured and predicted phases of these elements, in the same method. Most of those were relaxed by a learned potential and then loosely by DFT, which in a few left the potential's cell as it was.", "In our tests the cohesive energies of 22 transition metals missed by 0.4 eV per atom on average, and a compound carries its elements' errors in proportion.", "The states at the Fermi level are averaged over about 0.1 eV.", "A label such as Al1 counts that element's sites, in the structure's order.", "The formation energy is relative to double hcp La, fcc Au, fcc Al and diamond Si.", "Our list of phases has no other structure of this formula, so none was compared."], "values": {"formation_energy_eV_per_atom": -0.474, "energy_above_hull_meV_per_atom": 0, "cohesive_energy_eV_per_atom": 4.44, "band_gap_eV": 0.0, "states_at_fermi_level_per_eV_per_atom": 0.27, "unenhanced_sommerfeld_coefficient_mJ_per_K2_per_mol_of_atoms": 0.63, "density_g_per_cm3": 4.57, "volume_Å3_per_atom": 20.95, "magnetic_order": "none", "formation_energy_with_spin_orbit_eV_per_atom": -0.485, "band_gap_with_spin_orbit_eV": 0.0, "states_at_fermi_level_with_spin_orbit_per_eV_per_atom": 0.27, "dimensions_of_bonding": 3, "is_polar": false, "nearest_neighbours_Å": {"Al–Si": 2.52, "Au–Al": 2.57, "La–Si": 3.1}, "neighbours": {"La": "6 Si (3 at 3.10 and 3 at 3.12 Å) and 6 Al (3 at 3.56 and 3 at 3.63 Å)", "Au": "8 Al (6 at 2.57 and 2 at 2.61 Å) [cube]", "Al1": "3 Si at 2.56 Å, 1 Au at 2.61 Å, 3 Al at 3.03 Å and 3 La at 3.63 Å", "Al2": "4 Si (3 at 2.52 and 1 at 2.53 Å), 3 Al at 3.08 Å and 3 La at 3.56 Å", "Al3": "3 Au at 2.57 Å, 1 Si at 2.57 Å and 6 Al (3 at 2.92 and 3 at 3.03 Å)", "Si1": "4 Al (3 at 2.52 and 1 at 2.53 Å) and 3 La at 3.12 Å", "Si2": "4 Al (3 at 2.56 and 1 at 2.57 Å) and 3 La at 3.10 Å"}, "lowest_mixture_of_other_formulas": [{"formula": "LaAuAl4Si2", "space_group": "R-3m", "share_of_atoms": 0.615, "formation_energy_eV_per_atom": -0.483, "structure_is_by_analogy": true}, {"formula": "LaAl2Si2", "space_group": "P-3m1", "share_of_atoms": 0.385, "formation_energy_eV_per_atom": -0.459, "structure_is_from": "the Materials Project"}], "energy_above_that_mixture_meV_per_atom": 0}, "structure": {"cell": {"a": 4.222, "c": 52.949}, "sites": [["La", "6c", 0, 0, 0.4333], ["Au", "3a", 0, 0, 0], ["Al", "6c", 0, 0, 0.0492], ["Al", "6c", 0, 0, 0.1844], ["Al", "6c", 0, 0, 0.3181], ["Si", "6c", 0, 0, 0.1367], ["Si", "6c", 0, 0, 0.2695]], "relaxed_in": "r²SCAN", "before_relaxation": {"source": "a guess, made by putting other elements into another crystal's structure, and relaxing or resizing it with learned potentials", "space_group": "R-3m", "cell": {"a": 4.228, "c": 52.638}, "sites": [["La", "6c", 0, 0, 0.4333], ["Au", "3a", 0, 0, 0], ["Al", "6c", 0, 0, 0.0497], ["Al", "6c", 0, 0, 0.1851], ["Al", "6c", 0, 0, 0.3181], ["Si", "6c", 0, 0, 0.1367], ["Si", "6c", 0, 0, 0.2698]]}}, "notes_on_the_results": {"notes": ["The relaxed crystal is itself among the listed phases, one built by analogy with a form of Gd₂AuAl₆Si₄.", "No lower state came from starting with parallel or opposed spins."]}, "run_times": {"relaxation_and_ground_state": ["The learned potential PET-MAD, first guess at the structure, which DFT may not use (13 atoms): 15 s on 4 vCPUs (AMD EPYC).", "Our DFT code, r²SCAN single point, 8 runs (13 atoms): from 8 s (169 k-points, light settings) to 23 s (169 k-points, spin-polarised, light settings) on 4 vCPUs (AMD EPYC), summing to 1.9 min.", "Our DFT code, r²SCAN single point, 4 runs (26 atoms, spin-polarised, light settings): from 11 s to 29 s (both of those: 100 k-points) on 16 vCPUs (AMD EPYC), summing to 75 s.", "Our DFT code, r²SCAN relaxation, 2 runs (13 atoms): 10 s (169 k-points, 5 steps) and 10 s (361 k-points, 4 steps) on 16 vCPUs (AMD EPYC).", "Our DFT code, r²SCAN single point with band energies (13 atoms, 196 k-points, bands at 111 k-points): 11 s on 16 vCPUs (AMD EPYC).", "Our DFT code, r²SCAN single point with density of states (13 atoms, 100 k-points, 800-point k-mesh for the density of states): 10 s on 16 vCPUs (AMD EPYC).", "Our DFT code, r²SCAN+SOC single point with density of states (13 atoms, 100 k-points, 800-point k-mesh for the density of states): 20 s on 16 vCPUs (AMD EPYC).", "Together these used 45 vCPU-minutes."]}}